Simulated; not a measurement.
{"formula": "Zr2Te", "space_group": "Pnma", "property": "lattice thermal conductivity", "of": {"temperature_K": 300}, "method": {"name": "the phonons' Boltzmann equation with three-phonon, four-phonon and isotope scattering but none by electrons, and wave-like tunnelling between branches, on forces from r²SCAN", "program": "The DFT code, phono3py 4.13 and FourPhonon 1.3, with our own scripts for the force constants", "known_error": "In our test on six metals, against the lattice's part in published calculations that have the electrons' scattering, three came within 15% and three were about 2 to 4 times too high, and four carbides and nitrides that we checked for their high values were 4 to 9 times too high."}, "notes": ["The conductivity is a mean over directions, for the perfect lattice as it is at 0 K, whether or not that survives to this temperature.", "The force constants were fitted to the forces in 40 randomly displaced supercells, without the long-range forces of Born charges, which need a gap.", "In r²SCAN the crystal has no gap, or one of under 0.1 eV. Heat that electrons carry, which is most of a good metal's, is left out, and so is their scattering of phonons. In our test, InAs, InSb and black phosphorus, whose calculated gaps are under 0.1 eV, came within 13% of their measured conductivities. Cu, TiC and θ-TaN came within 15% of the lattice's part in published calculations that have that scattering, but W was 4 times as high. Al was about 2 to 3.5 times as high as published even without it. TiN, HfN, TaC and NbC, which were checked for their high values, were 4 to 9 times as high as published lattice parts.", "The strongest bonds set the cubic forces' share, which says little of a loosely held atom.", "The carriers' medians are weighted by the heat that each mode carries, and that of the free path needn't be the product of the other two. These medians follow whichever modes still carry the heat, so more scattering can raise them.", "Branches are counted from the lowest at each wavevector.", "The phonons' mesh has 165 wavevectors, and a listed mode's share of the heat is that of all its equivalent wavevectors together. The modes nearest Γ also stand for the longer waves that the mesh misses, so their shares, and those of the lowest frequencies, depend on the mesh.", "Tunnelling between branches is in the conductivity, and is left out of the shares of the heat and of the medians.", "An element's sites are numbered in the order in which the structure lists them.", "The heat capacity and the diffusivity too are the vibrations' alone.", "The supercells' electrons are smeared by 0.2 eV, which weakens any anomaly that comes from the Fermi surface.", "Wavevectors q are in the reciprocal axes of the conventional cell.", "The values leave out spin–orbit coupling."], "caution": "Some of these results are doubtful; see the notes after them.", "structure": {"cell": {"a": 20.027, "b": 3.863, "c": 10.722}, "sites": [["Zr", "4c", 0.0154, 0.25, 0.1089], ["Zr", "4c", 0.1043, 0.25, 0.8533], ["Zr", "4c", 0.1586, 0.25, 0.5425], ["Zr", "4c", 0.276, 0.25, 0.2487], ["Zr", "4c", 0.3545, 0.25, 0.5788], ["Zr", "4c", 0.4673, 0.25, 0.8891], ["Te", "4c", 0.1306, 0.25, 0.2808], ["Te", "4c", 0.2395, 0.25, 0.9636], ["Te", "4c", 0.4271, 0.25, 0.1617]], "relaxed_in": "r²SCAN", "starting_structure": "a calculated one from the Materials Project"}, "values": {"conductivity_W_per_m_K": 4.2, "conductivity_by_axis_W_per_m_K": {"a": 3.1, "b": 5.7, "c": 3.8}, "isotopically_pure_conductivity_W_per_m_K": 4.3, "conductivity_in_100_nm_grains_W_per_m_K": 2.8, "conductivity_by_axis_within_one_100_nm_grain_W_per_m_K": {"a": 2.0, "b": 3.9, "c": 2.5}, "frequency_below_which_heat_is_carried_in_100_nm_grains_cm-1": {"50%": 66, "90%": 131}, "percent_of_heat_by_the_lowest_three_branches_in_100_nm_grains": 33, "lattice_thermal_diffusivity_mm2_per_s": 2.4, "isochoric_heat_capacity_MJ_per_m3_K": 1.72, "heat_carriers": {"median_free_path_nm": 41, "median_speed_km_per_s": 2.4, "median_lifetime_ps": 16, "percent_of_heat_capacity_that_carries_half_the_heat": 1.0}, "frequency_below_which_heat_is_carried_cm-1": {"50%": 49, "90%": 118}, "percent_of_heat_by_frequency_cm-1": {"0 to 40": 39, "40 to 60": 22, "60 to 80": 15, "80 to 100": 8, "100 to 120": 7, "120 to 140": 4, "over 140": 5}, "percent_of_heat_by_branch": {"1": 17, "2": 13, "3": 15, "4": 7, "5": 10, "6": 3, "7 to 108": 35}, "modes_that_carry_the_most_heat": [{"branch": 3, "at": "q = (0, 1/11, 0)", "equivalent_wavevectors": 2, "frequency_cm-1": 35, "speed_km_per_s": 4.3, "lifetime_ps": 67, "percent_of_heat": 4.5}, {"branch": 5, "at": "q = (1/3, 0, 1/5)", "equivalent_wavevectors": 4, "frequency_cm-1": 40, "speed_km_per_s": 4.6, "lifetime_ps": 34, "percent_of_heat": 3.3}, {"branch": 3, "at": "q = (0, 0, 1/5)", "equivalent_wavevectors": 2, "frequency_cm-1": 30, "speed_km_per_s": 4.7, "lifetime_ps": 48, "percent_of_heat": 2.9}, {"branch": 3, "at": "q = (1/3, 0, 0)", "equivalent_wavevectors": 2, "frequency_cm-1": 27, "speed_km_per_s": 4.6, "lifetime_ps": 54, "percent_of_heat": 2.7}, {"branch": 5, "at": "q = (1/3, 1/11, 0)", "equivalent_wavevectors": 4, "frequency_cm-1": 47, "speed_km_per_s": 4.6, "lifetime_ps": 23, "percent_of_heat": 2.6}, {"branch": 4, "at": "q = (0, 1/11, 1/5)", "equivalent_wavevectors": 4, "frequency_cm-1": 49, "speed_km_per_s": 4.2, "lifetime_ps": 22, "percent_of_heat": 2.2}, {"branch": 5, "at": "q = (1/3, 1/11, 1/5)", "equivalent_wavevectors": 8, "frequency_cm-1": 56, "speed_km_per_s": 3.8, "lifetime_ps": 16, "percent_of_heat": 2.2}, {"branch": 1, "at": "q = (1/3, 1/11, 1/5)", "equivalent_wavevectors": 8, "frequency_cm-1": 26, "speed_km_per_s": 2.3, "lifetime_ps": 44, "percent_of_heat": 2.1}], "heat_capacity_weighted_anharmonic_linewidth_percent_of_frequency": 0.56, "cubic_forces_at_classical_thermal_displacements_percent_of_harmonic": 15, "four_phonon_percent_of_heat_carrying_phonons_scattering": 3, "tunnelling_percent_of_conductivity": 6}, "ground_state": {"method": "r²SCAN", "program": "dft", "energy_above_hull_meV_per_atom": 1, "magnetic_order": "none"}, "notes_on_the_results": {"notes": ["Its phonons live so long that scattering by electrons, which is left out, may well dominate. So the conductivity may be several times too high, and fall too fast with temperature.", "The conductivity would be 4% higher without four-phonon scattering, and 1% lower in the relaxation-time approximation.", "Our own correction for the longest sound waves, which phono3py's mesh samples poorly, gives 14% of the conductivity.", "The grains' walls are taken to scatter every phonon. The conductivity in grains includes 0.25 W/(m K) of tunnelling, which was calculated again with the walls' scattering added to the modes' widths. The values by axis within one grain include tunnelling.", "Tunnelling isn't calculated again for the mean values without four-phonon scattering and with one isotope of each element, but is held at 0.24 W/(m K).", "By the fitted force constants, the lowest optical mode at Γ is 41 cm⁻¹, moving the atoms mostly along c, with 65% of its kinetic energy on Zr (16% on Zr6 and 15% on Zr1) and 35% on Te (21% on Te3 and 13% on Te1); and the lowest mode of the waves that double the cell, at q = (1/2, 0, 0), is 22 cm⁻¹, moving the atoms mostly along c, with 59% of its kinetic energy on Zr (10% on Zr2) and 41% on Te (14% on Te3 and 14% on Te1). Under 40 cm⁻¹ the fit can be off by tens of cm⁻¹, and can hide a weak instability. A mode can be low because its atoms are heavy, so these shares needn't show which atom is held most loosely.", "A separate calculation of its harmonic spectrum, by frozen waves, found no imaginary mode at its own wavevectors."]}, "run_times": {"this_property": ["Drawing of randomly displaced supercells: 3 s on 4 vCPUs (AMD EPYC).", "r²SCAN single point, 44 runs: from 2.4 min (144 atoms, 2×2×2 k-mesh) to 8.5 min (180 atoms, 12 k-points) on 16 vCPUs (AMD EPYC), summing to 3.8 h.", "phono3py and FourPhonon, phonon Boltzmann transport with three-phonon scattering and randomly sampled four-phonon processes, after a fit of force constants to given forces (36 atoms, 165 three-phonon q-points): 7.8 min on 16 vCPUs (AMD EPYC).", "Together these used 63 vCPU-hours."]}}